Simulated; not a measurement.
{"formula": "Y4PtPSe2", "space_group": "P2/m", "property": "optical response and colour of a metal", "method": {"name": "r²SCAN", "program": "dft", "known_error": "In our tests on 21 metals, its reflectance near 633 nm missed the measured one by 4 percentage points in the median, but by 19 to 28 in copper, TiN and AuAl₂, and in an earlier test by 38 in VN."}, "notes": ["The spectrum is that of independent particles, without local fields or spin–orbit coupling. The free electrons' damping isn't calculated, but taken as 0.1 eV. The transitions between bands are smeared by 0.1 eV, and their lifetimes, which would smooth peaks and dips, are left out.", "A reflectance is a flat surface's at normal incidence, and the colour is that of its mirror reflection in daylight. They and ε are means over polarisations. The film is free-standing and has that mean ε, and the sunlight is AM1.5G. The sphere is far smaller than the wavelength, and a value for a range is a mean over photon energy. The dip is the lowest clear local minimum from 390 to 750 nm, and its place is only rough.", "The lowest plasmon is taken as the first energy at which ε₁ rises through zero with an ε₂ under 2, or under 5 if that zero is sharp. The strongest peak of energy loss can lie far higher. Over 8 eV ε₁ often grazes zero, so the plasmon can be many eV wide, and another zero could have counted. Its energy hasn't been tested against measurement."], "structure": {"cell": {"a": 7.07, "b": 4.029, "c": 7.147, "beta": 109.09}, "sites": [["Y", "2m", 0.2581, 0, 0.7673], ["Y", "2n", 0.2425, 0.5, 0.2309], ["Pt", "1a", 0, 0, 0], ["P", "1e", 0.5, 0.5, 0], ["Se", "1f", 0, 0.5, 0.5], ["Se", "1g", 0.5, 0, 0.5]], "relaxed_in": "r²SCAN", "starting_structure": "a calculated one from the Alexandria database"}, "values": {"unscreened_plasma_energy_of_free_electrons_eV": 2.76, "least_unscreened_plasma_energy_over_polarisations_eV": 2.29, "polarisation_of_plasmon_and_onset": "in the direction in which the crystal conducts best", "lowest_plasmon_eV": 15.67, "interband_onset_eV": null, "reflectance_percent": {"450 nm": 32, "550 nm": 23, "633 nm": 18, "650 nm": 18}, "permittivity_at_633_nm": {"ε1": 4.2, "ε2": 3.2}, "dip_in_reflectance": {"wavelength_nm": 650, "reflectance_percent": 18}, "interband_ε2": {"0.5 eV": 46, "0.75 eV": 26, "1 eV": 9.9, "1.25 eV": 5.8, "1.5 eV": 5.1, "2 eV": 3.0, "3 eV": 8.1, "5 eV": 7.9}, "colour_CIELAB": {"L*": 55, "a*": -3, "b*": -14, "C*": 14}, "sunlight_absorbed_by_an_opaque_piece_percent": 60, "daylight_through_a_10_nm_film_percent": 65, "width_of_hyperbolic_range_eV": 0.0, "absorption_of_a_small_sphere_in_water_um2_per_um3": {"400 to 700 nm": 11, "700 to 1350 nm": 17}, "mean_interband_ε2_from_800_to_2500_nm": 16}, "ground_state": {"method": "r²SCAN", "program": "dft", "energy_above_hull_meV_per_atom": 69, "magnetic_order": "none"}, "notes_on_the_results": {"notes": ["The free electrons' plasma energy is 2.76 eV (3.1 at 52° from a, 2.9 along b and 2.3 at 33° from c). The plasmon is given for light polarised in the direction in which the crystal conducts best. That polarisation's ε₁ first rises through zero at 1.58 eV, but with an ε₂ of 2.6 that is too damped to count as a plasmon. With such a loss a zero counts only if its width is under a fifth of its energy, and this one's width is 0.35 eV. The lowest zero that is sharp, or has little loss, is the plasmon at 15.67 eV.", "Up to 8 eV, the mean ε₂ of the transitions between bands has local peaks of 9.5 at 4.1 eV and 9.7 at 5.3 eV. For light polarised in the direction in which the crystal conducts best, the ε₂ of the transitions between bands is already over 1 at 0.3 eV, the lowest energy that is looked at, so no onset is given. A clear window, in which it stays under 1 just above the plasmon, is looked for only where the plasmon lies under 5 eV.", "At 633 nm, depending on the polarisation, the reflectance runs from 14 to 22%, a contrast of 8 points.", "Between 0.5 and 5 eV, a small sphere of it in water absorbs with its most prominent peak at 1.39 eV, where its cross-section for each volume is 26 μm² per μm³ and ε is −3.2 + 3.1i for the polarisation that absorbs most. By 5 eV that cross-section has risen further, to 35. The sphere's plasmon needs ε₁ near −3.5 and a small ε₂.", "From 6.06 eV to 6.84 eV, ε₁ is negative for one polarisation and positive for another, and that is the widest of several such stretches. But to count as hyperbolic it has to be larger in size than ε₂ in both, and no such range is 0.05 eV wide. Within that stretch it comes nearest at 6.60 eV, where ε is −1.1 + 7.9i perpendicular to the bc plane and 0.70 + 7.0i along c."]}, "run_times": {"this_property": ["r²SCAN single point with independent-particle optics (8 atoms, 324 k-points, 130 bands, k·p interpolation between the k-points): 3.3 min on 4 vCPUs (Intel Xeon)."]}}